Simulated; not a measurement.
{"formula": "BaLa2O4", "space_group": "Pnma", "property": "Seebeck coefficient against doping and temperature", "of": {"carriers": "electrons"}, "method": {"name": "Boltzmann equation at a constant relaxation time, on r²SCAN's bands with spin–orbit coupling", "program": "The DFT code and BoltzTraP2 26.3.1", "known_error": "In our only tests with gaps over 1 eV in r²SCAN, on three oxides and TiCoSb, whose gaps reach 2.2 eV, it fell short of all 14 measured coefficients, typically by a third. Our checks add no k-points between the lines that a note describes, so a value can occasionally be off by several times what they show, above all where many bands cross near an edge, as in a supercell."}, "notes": ["Each mass is that of one parabolic band with as many electrons and the same conductivity or Seebeck coefficient.", "The values without an axis are for grains of all orientations side by side.", "While one sign of carrier conducts, the coefficient depends on how the relaxation time changes with energy, and not on its length. The second set of values has scattering in proportion to the density of states, which in doped crystals missed measurements by more, nearly always falling short, and sometimes had the wrong sign.", "The highest power factor is sought among the dopings of 10¹⁷ to 10²¹ per cm³ that give the coefficient the carriers' own sign, and leave the Fermi level within 0.5 eV of the gap.", "Doping only moves the Fermi level in the static crystal's bands, which is crude at 10²¹ per cm³. Phonon drag and polarons are left out, and whether the crystal can be so doped or so heated isn't calculated.", "The remaining notes are on the crystal's structure and ground state.", "The gap in r²SCAN is typically 20 to 30% too narrow, by our tests."], "caution": "The crystal's structure or ground state is in some doubt; see the notes after the results.", "values": {"net_doping_per_cm3": [1e+18, 1e+19, 1e+20, 1e+21], "seebeck_coefficient_microvolt_per_K": {"300 K": [-483, -288, -118, -25], "600 K": [-575, -377, -190, -47], "900 K": [-625, -428, -234, -71]}, "seebeck_coefficient_with_scattering_by_density_of_states_microvolt_per_K": {"300 K": [-435, -242, -82, -6], "600 K": [-524, -328, -145, -14], "900 K": [-574, -376, -185, -27]}, "seebeck_coefficient_by_axis_microvolt_per_K": {"a": {"300 K": [-480, -285, -116, -15], "600 K": [-572, -375, -187, -32], "900 K": [-619, -421, -228, -55]}, "b": {"300 K": [-484, -289, -118, -31], "600 K": [-576, -379, -191, -59], "900 K": [-630, -432, -239, -82]}, "c": {"300 K": [-483, -288, -117, null], "600 K": [-575, -377, -189, null], "900 K": [-624, -426, -232, -62]}}, "conductivity_over_relaxation_time_1e18_per_ohm_m_s": {"300 K": [0.031, 0.31, 3.0, 25], "600 K": [0.03, 0.3, 2.9, 23], "900 K": [0.028, 0.28, 2.8, 22]}, "conductivity_over_relaxation_time_by_axis_1e18_per_ohm_m_s": {"a": {"300 K": [0.021, 0.21, 2.0, 15], "600 K": [0.02, 0.2, 1.9, 14], "900 K": [0.018, 0.18, 1.8, 13]}, "b": {"300 K": [0.042, 0.42, 4.1, 35], "600 K": [0.041, 0.41, 4.0, 34], "900 K": [0.039, 0.39, 3.8, 33]}, "c": {"300 K": [0.03, 0.3, 3.0, null], "600 K": [0.029, 0.29, 2.9, null], "900 K": [0.028, 0.27, 2.7, 20]}}, "fermi_level_above_the_conduction_band_bottom_eV": {"300 K": [-0.08, -0.02, 0.08, 0.35], "600 K": [-0.22, -0.1, 0.05, 0.34], "900 K": [-0.37, -0.19, 0.0, 0.32]}, "conductivity_mass_in_electron_masses": {"300 K": [0.91, 0.91, 0.94, 1.1], "600 K": [0.94, 0.95, 0.96, 1.2], "900 K": [1.0, 1.0, 1.0, 1.3]}, "seebeck_mass_in_electron_masses": {"300 K": [0.92, 0.92, 0.95, 0.82], "600 K": [0.94, 0.94, 0.95, 0.8], "900 K": [0.93, 0.93, 0.92, 0.81]}, "highest_power_factor_over_relaxation_time_1e10_W_per_m_K2_s": {"300 K": 4.2, "600 K": 11, "900 K": 18}, "doping_at_that_power_factor_per_cm3": {"300 K": 9e+19, "600 K": 2e+20, "900 K": 3e+20}, "seebeck_coefficient_at_that_power_factor_microvolt_per_K": {"300 K": -127, "600 K": -143, "900 K": -157}, "gap_of_these_bands_eV": 3.55}, "structure": {"cell": {"a": 10.715, "b": 3.703, "c": 12.652}, "sites": [["Ba", "4c", 0.2508, 0.25, 0.1456], ["La", "4c", 0.0733, 0.25, 0.8851], ["La", "4c", 0.0844, 0.25, 0.3886], ["O", "4c", 0.0684, 0.25, 0.5778], ["O", "4c", 0.2852, 0.25, 0.8219], ["O", "4c", 0.3726, 0.25, 0.5164], ["O", "4c", 0.4915, 0.25, 0.2837]], "relaxed_in": "r²SCAN", "starting_structure": "a calculated one from the Materials Project"}, "ground_state": {"method": "r²SCAN", "program": "dft", "energy_above_hull_meV_per_atom": 0, "magnetic_order": "none"}, "notes_on_the_results": {"notes": ["The bands have a gap of 3.55 eV, against a gap of 3.59 eV without spin–orbit coupling. r²SCAN puts empty f bands too low and filled ones too high, so these results would be unreliable if the narrow f bands of La lay near a band edge, which this calculation doesn't tell.", "The sums count the calculated bands' states within 1.2 eV of the band edges, with BoltzTraP2's limit on the Fermi function's argument (fd._FD_XMAX) set to 60. For the second set, our script finds the mean squared velocity at each energy in bins of 0.005 meV, on up to eight randomly shifted k-meshes.", "BoltzTraP2 interpolated the bands from 387 k-points that symmetry leaves distinct, and misses further points near the edges by about 1 meV. The crystal's lattice planes lie up to 12.7 Å apart, so each k-point near a band edge was put on a line of 16 across the zone, at right angles to those planes. As a check, the sums were repeated with lines of half as many, and with a Fourier series that is smoother from one line to the next, each time with other random shifts. That changes the given tables of Seebeck coefficients and conductivities by 5% or less, with a coefficient's size taken as at least 86 μV/K and at most 500. Any that it changes by over 5%, or doesn't give, is null, as is an axis's coefficient wherever its conductivity is. So is any mass or power factor that rests on one, or itself changes by over 10%, or whose best doping isn't settled.", "The remaining notes are on the crystal's structure and ground state.", "Learned potentials relaxed some other structures of this formula and put them higher, and DFT didn't calculate them, so one may still be lower."]}, "run_times": {"this_property": ["r²SCAN+SOC single point with band energies, 5 runs (28 atoms, 20 k-points): from 51 s (bands at 24 k-points) to 32 min (bands at 155 k-points) on 16 vCPUs, summing to 40 min.", "BoltzTraP2, band interpolation and Boltzmann transport, 3 runs (28 atoms, 32 bands): from 20 s (211 irreducible k-points) to 32 s (387 irreducible k-points) on 4 vCPUs (AMD EPYC), summing to 81 s.", "Together these used 11 vCPU-hours."]}}